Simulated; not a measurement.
{"formula": "Cs2MgZn2S4", "space_group": "C2/m", "property": "spin–orbit splittings at the band edges", "method": {"name": "r²SCAN with spin–orbit coupling", "program": "dft", "known_error": "In our tests on 11 semiconductors with no atom heavier than tellurium, r²SCAN's split-off energies were typically 5% under the measured ones (in Carrier and Wei, arXiv:cond-mat/0403409), while its gaps are usually too narrow, and its spin splittings have had only one test against measurement (Sakano et al., arXiv:1205.3005)."}, "notes": ["The bands, and so the gap, were made self-consistent with spin–orbit coupling, with no atom moved.", "The crystal has an inversion, which with time reversal keeps every level twofold, so no band's spins are split.", "The remaining notes are on the crystal's structure and ground state.", "The gap in r²SCAN+rVV10 is typically 20 to 30% too narrow, by our tests."], "structure": {"cell": {"a": 15.128, "b": 3.876, "c": 7.875, "beta": 106.9}, "sites": [["Cs", "4i", 0.1293, 0, 0.5391], ["Mg", "2a", 0, 0, 0], ["Zn", "4i", 0.3301, 0, 0.0221], ["S", "4i", 0.2031, 0, 0.1571], ["S", "4i", 0.4775, 0, 0.2051]], "relaxed_in": "r²SCAN+rVV10", "starting_structure": "a calculated one from the Alexandria database"}, "values": {"r²SCAN_gap_without_the_coupling_eV": 3.48, "r²SCAN_gap_with_the_coupling_eV": 3.47, "valence_top_at": "Γ", "conduction_bottom_at": "Γ", "valence_spin_splitting_meV": 0, "valence_spin_splitting_coefficient_α_eV_Å": 0, "conduction_spin_splitting_meV": 0, "conduction_spin_splitting_coefficient_α_eV_Å": 0}, "ground_state": {"method": "r²SCAN+rVV10", "program": "dft", "energy_above_hull_meV_per_atom": 30, "magnetic_order": "none"}, "notes_on_the_results": {"notes": ["Without the coupling, neither edge is a threefold level that lies clear of the other bands, so no split-off energy is given."]}, "run_times": {"this_property": ["r²SCAN single point, 2 runs (9 atoms): 8 s (48 k-points) and 19 s (200 k-points) on 4 vCPUs (Intel Xeon).", "r²SCAN single point with band energies (9 atoms, 48 k-points, bands at 108 k-points): 9 s on 16 vCPUs (Intel Xeon).", "r²SCAN single point with band energies (9 atoms, 48 k-points, bands at 30 k-points): 16 s on 4 vCPUs (Intel Xeon).", "r²SCAN+SOC single point with band energies (9 atoms, 48 k-points, with a search for the band edges over many further k-points): 16 s on 16 vCPUs (Intel Xeon).", "Together these used 9.5 vCPU-minutes."]}}